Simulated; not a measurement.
{"formula": "Zr4Fe2In5", "space_group": "P2/m", "property": "core-level shift in X-ray photoemission", "of": {"line": "Fe 2p", "reference": "LaFePO, in space group 129"}, "method": {"name": "r²SCAN without spin–orbit coupling, with a core electron lifted to the Fermi level on one atom in a supercell of 44 atoms, and the valence electrons relaxed (ΔSCF). Our own script subtracts the reference crystal's result", "program": "VASP 6.6.1", "known_error": "Our only tests on magnets were ten lines of Fe, Co, Ni, NiO, Co₃Sn₂S₂, CuBi₂O₄ and VN (to which r²SCAN gives moments), of which divalent Cu's lay 1.5 eV below the measured one, and the others from 0.7 below to 0.4 above, while in ionic oxides without moments most lines were about 1 eV too high."}, "notes": ["A positive shift is a higher binding energy than the reference's. The initial-state part is from the level's depth in the ground state, and the screening part is positive where the hole is screened less well than in the reference. Satellites, vibrations and surfaces are left out.", "The level's depth is from the crystal's own cell, and the screening part from two runs of the supercell with the same settings, with the hole and without. There the hole's atom is a species of its own, and the others may have softer PAW files.", "The reference was calculated at its structure as relaxed in r²SCAN.", "The remaining notes are on the crystal's structure and ground state.", "r²SCAN puts the magnetic metals Cr, Fe and Co too low in energy beside many of their compounds, so one that has been made can seem unstable, most of all where that element is among its competing phases.", "r²SCAN can give a metal moments that are too large, or that the real one lacks, and can choose the wrong order."], "caution": "Some of these results are doubtful; see the notes after them.", "values": {"binding_energy_from_the_fermi_level_eV": 706.91, "binding_energy_shift_eV": 0.11, "initial_state_part_eV": -0.06, "screening_part_eV": 0.18, "counted_from": "the Fermi level", "reference_counted_from": "the Fermi level"}, "structure": {"cell": {"a": 7.52, "b": 3.331, "c": 9.073, "beta": 95.14}, "sites": [["Zr", "2m", 0.2946, 0, 0.5626], ["Zr", "2m", 0.317, 0, 0.158], ["Fe", "2n", 0.4265, 0.5, 0.3691], ["In", "1b", 0, 0.5, 0], ["In", "2n", 0.0431, 0.5, 0.3325], ["In", "2n", 0.3439, 0.5, 0.8593]], "relaxed_in": "r²SCAN", "starting_structure": "a calculated one, made by putting other elements into a structure from the Materials Project or the Crystallography Open Database and relaxing it with the learned potential PET-OMat"}, "ground_state": {"method": "r²SCAN", "program": "our DFT code", "energy_above_hull_meV_per_atom": 42, "magnetic_order": "ferromagnetic"}, "notes_on_the_results": {"notes": ["The spins were started in the crystal's ferromagnetic order. The reference, LaFePO, is calculated with no moments allowed, so any shift includes what the moments themselves do. The calculated moment on Fe, if it is real, would split the line into a multiplet. That is left out, since the level is averaged over both spins, so a spectrum's tallest peak may lie elsewhere. The hole changes its atom's valence moment from 1.7 to 1.1 μB. A real line then has satellites, and this is the energy of its best screened part."]}, "run_times": {"this_property": ["VASP, r²SCAN ground state with its core levels, 2 runs: 13 min (8 atoms, 648 k-points) and 21 min (11 atoms, 400 k-points, spin-polarised) on 16 vCPUs.", "VASP, r²SCAN ΔSCF core-level binding energy from a ground state and a core-hole run, 2 runs (3×3×3 k-mesh): 19 min (44 atoms, spin-polarised) and 51 min (64 atoms) on 16 vCPUs.", "Together these used 28 vCPU-hours.", "Its runs, timed or not, include those on its reference."]}}